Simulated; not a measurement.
{"formula": "RbGaThBr6", "space_group": "P-31c", "property": "Bader charges", "method": {"name": "r²SCAN+rVV10, with Bader's analysis of the density", "program": "our DFT code", "known_error": "In our tests on over 100 crystals, our DFT code's and VASP's mean charges of an element differed by 0.01 e in the median, and by about 0.3 e at most, in perchlorates, where our DFT code's match a calculation with all the electrons."}, "notes": ["A Bader charge is not an oxidation state: in a salt it's usually smaller, and in an alloy it also counts how the atoms share the space.", "Our own script averages the atoms' charges, and gives any maximum of the density on a bond between two like atoms of a non-metal or metalloid to those atoms.", "The values leave out spin–orbit coupling.", "The remaining notes are on the crystal's structure and ground state.", "The gap of a halide in r²SCAN+rVV10 is typically 25 to 35% too narrow, by our tests.", "With spin–orbit coupling a gap in r²SCAN+rVV10 is usually too narrow, so it needn't be nearer the real one than the gap without."], "values": {"mean_charges_e": {"Rb": 0.86, "Ga": 0.7, "Th": 2.45, "Br": -0.67}, "mean_basin_volumes_Å3": {"Rb": 29.6, "Ga": 24.0, "Th": 21.4, "Br": 44.0}}, "structure": {"cell": {"a": 7.804, "c": 13.497}, "sites": [["Rb", "2b", 0, 0, 0], ["Ga", "2c", "1/3", "2/3", 0.25], ["Th", "2d", "2/3", "1/3", 0.25], ["Br", "12i", 0.0221, 0.3809, 0.6297]], "relaxed_in": "r²SCAN+rVV10", "starting_structure": "a calculated one from the Alexandria database"}, "ground_state": {"method": "r²SCAN+rVV10", "program": "our DFT code", "energy_above_hull_meV_per_atom": 86, "magnetic_order": "none"}, "notes_on_the_results": {"notes": ["The basins leave out 5% of the cell, where the density is under 0.001 electrons per bohr³."]}, "run_times": {"this_property": ["Our DFT code, r²SCAN+rVV10 single point with Bader charges (18 atoms, 75 k-points): 26 s on 16 vCPUs (Intel Xeon)."]}}